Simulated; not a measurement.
{"formula": "InSiP3", "space_group": "Pnma", "property": "point defect", "of": {"defect": "As on P's site", "site": ["P", "4c", 0.1296, 0.25, 0.1011]}, "method": {"name": "HSE06 supercell at one k-point, with the atoms held where r²SCAN left them after a search in PBEsol, and corrected for its size", "program": "VASP 6.6.1, with our DFT code for the band gap and the permittivities, and pydefect 0.10.1 for the correction"}, "notes": ["VASP then ran HSE06 on one of the defect's structures and on the perfect cell, with the atoms held. Those are the states that were stable in r²SCAN or might become so, and the hybrid hasn't tested any other charge. The valence-band top is the perfect cell's highest level, moved by r²SCAN's step from its k-point to the true top, and the gap of 0.5 eV is HSE06's by our DFT code.", "An electron that might trap itself beside it wasn't sought. Only the nearest neighbours are listed, so longer bonds may be left out."], "caution": "The crystal's structure or ground state is in some doubt; see the notes after the results.", "structure": {"cell": {"a": 6.124, "b": 10.182, "c": 6.58}, "sites": [["In", "4a", 0, 0, 0], ["Si", "4c", 0.0005, 0.25, 0.4199], ["P", "4c", 0.1296, 0.25, 0.1011], ["P", "8d", 0.0968, 0.0665, 0.5927]], "relaxed_in": "r²SCAN", "starting_structure": "a calculated one from the Alexandria database"}, "values": {"host_band_gap_eV": 0.51, "stable_charges": [0], "transition_levels": []}, "ground_state": {"method": "r²SCAN", "program": "our DFT code", "energy_above_hull_meV_per_atom": 19, "magnetic_order": "none"}, "notes_on_the_results": {"notes": ["Charges from +2 to −2 were calculated, in a supercell of 80 atoms whose images lie 12.2 Å apart. There, at one mean-value k-point, away from Γ, VASP relaxed 16 defect structures with PBEsol, and then, with r²SCAN, the best at each charge that the defect held. A relaxation stops, often at its first step in the second functional, once it is predicted to gain under 4 meV more in the first or 8 meV in the second, and that gain is counted. One that runs out of steps may have up to 50 meV left. The size correction (after Kumagai and Oba) uses a static permittivity of 19 to 27 by axis. Of two sites it is on the one that is lowest at a charge of 0, by 0.05 eV in PBEsol. Its other charges were started only there, and on another site its levels may differ.", "The defect is neutral at every Fermi level, with no level found in the gap. No positive state was found to be stable in the gap. No negative state was found to be stable in the gap.", "Counting from the valence-band top, the study from r²SCAN's energies, in the same gap, has no level in the gap.", "At a charge of 0, it has 2 Si at 2.34 to 2.37 Å and 2 In at 2.79 Å, where P had 2 Si at 2.24 to 2.28 Å and 2 In at 2.75 Å.", "The remaining notes are on the crystal's structure and ground state.", "In r²SCAN, a gap as narrow as this crystal's is often half the real one, or less."], "on_the_method": {"known_error": "This sort of defect wasn't checked systematically, but donors' levels deeper than 0.1 eV were 0.3 eV from measured ones on average, and anion vacancies' 0.5 eV."}}, "run_times": {"this_property": ["Our DFT code, r²SCAN single point (20 atoms, 24 k-points): 14 s on 4 vCPUs (Intel Xeon).", "Our DFT code, HSE06 single point with band energies, 3 runs (20 atoms, 54 k-points): from 1.9 min (bands at 2 k-points) to 6.5 min (bands at 14 k-points) on 32 vCPUs (Intel Xeon), summing to 13 min.", "Our DFT code, r²SCAN single point with band energies (20 atoms, 75 k-points, bands at 4 k-points): 19 s on 4 vCPUs (Intel Xeon).", "Our DFT code, r²SCAN DFPT Γ-point phonons, permittivity and Born charges with their ground state (20 atoms, 90 k-points, 360-point k-mesh for the density and further k-points of its own for the field's response): 3.6 min on 16 vCPUs (Intel Xeon).", "pydefect, finite-size charge corrections, 12 runs: 2 s each on 4 vCPUs (AMD EPYC), summing to 24 s.", "Its runs, timed or not, include those on the perfect crystal, and the semilocal search for the defect's structures."]}}